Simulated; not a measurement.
{"formula": "Sr3ZrV2O9", "space_group": "C2", "property": "relaxed structure and formation energy", "method": {"name": "r²SCAN+U (U = 1 eV on V)", "program": "dft", "known_error": "On oxides and halides with a U in our tests, it missed measured formation enthalpies by 0.03 eV per atom and volumes by 1% on average. Its competing phases and elements may have used one too. Put on one zero, their energies agreed within 0.13 meV per atom in nine of ten, but about one magnetic run in fifty ended in another state."}, "notes": ["A learned potential took the relaxation's first steps, and DFT finished it. No distortion of lower symmetry was looked for, except any that an order of spins or orbitals brings, so the crystal may be unstable against one.", "The hull is built from a list of measured and predicted phases of these elements, in the same method. Most of those were relaxed by a learned potential and then loosely by DFT, which in a few left the potential's cell as it was.", "The energies of the metals with a U, and of O₂, F₂ and Cl₂, each have a shift that is fitted to measured formation enthalpies.", "A label such as Sr1 counts that element's sites, in the structure's order.", "Our list of phases has no other structure of this formula, so none was compared.", "Its gap is called direct or indirect in the zone of the magnetic cell, which is twice as large as the crystal's primitive cell and folds its bands.", "In our tests on six oxides and oxyhalides of Ti or V with one d electron, the gap in r²SCAN with a U was 0.1 to 0.7 eV too narrow in three, but about 0.8 too wide in the three whose measured gaps are only 0.1 to 0.2 eV.", "r²SCAN+U can choose the wrong magnetic order, or give one to a crystal that really has none.", "A U can give moments to a compound with one d electron that really has none, as it does the metal SrVO₃, and VO₂, whose ions really pair.", "With a U, an order of the d orbitals can distort a crystal far more than it really does."], "caution": "Some of these results are doubtful; see the notes after them.", "values": {"formation_energy_eV_per_atom": -3.174, "energy_above_hull_meV_per_atom": 20, "band_gap_eV": 0.73, "gap_is_direct": false, "least_direct_gap_eV": 0.81, "density_g_per_cm3": 5.37, "volume_Å3_per_atom": 12.37, "magnetic_order": "antiferromagnetic", "kind_of_order_is_decided_in_this_method": true, "net_moment_μB_per_formula_unit": 0.0, "dimensions_of_bonding": 3, "is_polar": true, "nearest_neighbours_Å": {"V–O": 1.82, "Zr–O": 2.05, "Sr–O": 2.66}, "neighbours": {"Sr1 and Sr2": "12 O at 2.66 to 2.90 Å [SrO₁₂ cuboctahedron]", "Zr": "6 O (2 at 2.05, 2 at 2.06 and 2 at 2.08 Å) [ZrO₆ octahedron]", "V": "6 O at 1.82 to 2.07 Å [VO₆ octahedron, uneven bonds, angles 86 to 94°]", "O1": "2 V at 1.97 Å (175° apart) and 4 Sr (1 at 2.71, 2 at 2.74 and 1 at 2.85 Å)", "O2, O3 and O4": "1 V at 1.89 to 1.97 Å, 1 Zr at 2.05 to 2.08 Å (V–O–Zr 177 to 179°) and 4 Sr at 2.75 to 2.90 Å", "O5": "2 V at 1.82 and 2.07 Å (171° apart) and 4 Sr (1 at 2.66, 1 at 2.72 and 2 at 2.90 Å)"}, "shortest_distances_of_other_pairs_Å": {"Sr–V": 3.33, "Sr–Zr": 3.43, "V–V": 3.88, "Sr–Sr": 3.9, "Zr–V": 3.95}, "lowest_mixture_of_other_formulas": [{"formula": "SrVO3", "space_group": "Cmmm", "share_of_atoms": 0.667, "formation_energy_eV_per_atom": -2.951, "structure_is_by_analogy": true}, {"formula": "SrZrO3", "space_group": "Pnma", "share_of_atoms": 0.333, "formation_energy_eV_per_atom": -3.681, "structure_is_from": "the Materials Project"}], "energy_above_that_mixture_meV_per_atom": 20}, "structure": {"cell": {"a": 9.733, "b": 5.561, "c": 6.856, "beta": 90.95}, "sites": [["Sr", "2a", 0, 0, 0], ["Sr", "4c", 0.1658, 0.4996, 0.327], ["Zr", "2b", 0, 0.9988, 0.5], ["V", "4c", 0.1665, 0.4971, 0.8409], ["O", "2a", 0, 0.5125, 0], ["O", "4c", 0.0868, 0.2521, 0.6805], ["O", "4c", 0.0898, 0.7326, 0.6737], ["O", "4c", 0.1701, 0.9962, 0.3249], ["O", "4c", 0.2499, 0.2827, 0.0049]], "relaxed_in": "r²SCAN+U (U = 1 eV on V)", "before_relaxation": {"source": "a calculated one from the Alexandria database", "space_group": "P-3m1", "cell": {"a": 5.679, "c": 6.905}, "sites": [["Sr", "1a", 0, 0, 0], ["Sr", "2d", "1/3", "2/3", 0.3188], ["Zr", "1b", 0, 0, 0.5], ["V", "2d", "1/3", "2/3", 0.8389], ["O", "3e", 0.5, 0, 0], ["O", "6i", 0.1717, 0.8283, 0.6779]]}}, "notes_on_the_results": {"notes": ["The crystal's relaxation began in space group P-3m1 with 15 atoms in the primitive cell, and didn't keep that symmetry.", "Through its 12 O, Sr1 shares faces with 6 Sr, 2 Zr and 6 V, and corners with 12 Sr. Through its 12 O, Sr2 shares faces with 6 Sr, 3 Zr and 5 V, and corners with 12 Sr. Through its 6 O, Zr shares faces with 8 Sr, and corners with 6 V. Through its 6 O, V shares faces with 8 Sr, and corners with 3 Zr and 3 V (V–O–V 171 to 175°).", "The formation energy is relative to fcc Sr (ferromagnetic in r²SCAN, unlike the real metal; the moments lower that metal by about 8 meV per Sr atom), ω-Zr (not its usual form), V's fitted energy and O₂'s fitted energy.", "Occupations of the d shells' natural orbitals, out of 1 for each spin, with U = 1 eV on V: V, majority 0.96, 0.36, 0.29, 0.26, 0.23 and minority 0.32, 0.28, 0.20, 0.19, 0.13.", "The electrons with a U may settle in several states, and this is the lowest that a search found in this cell. The orbitals with a U have less symmetry than the starting structure, and the atoms were free to follow."]}, "run_times": {"relaxation_and_ground_state": ["The learned potential PET-OMat, first guess at the structure, which DFT may not use (15 atoms): 11 s on 4 vCPUs (AMD EPYC).", "r²SCAN+U single point, 9 runs: from 14 s to 49 s (both of those: 15 atoms, 4×4×4 k-mesh, spin-polarised) on 4 vCPUs (AMD EPYC), summing to 5.0 min.", "r²SCAN+U single point, 14 runs (spin-polarised): from 17 s (15 atoms, 120 k-points, light settings) to 78 s (30 atoms, 120 k-points) on 16 vCPUs (AMD EPYC), summing to 8.0 min.", "r²SCAN+U search for the lowest filling of the orbitals, 3 runs (spin-polarised, light settings): from 28 s (30 atoms, 8 k-points) to 7.7 min (15 atoms, 18 k-points) on 4 vCPUs (AMD EPYC), summing to 12 min.", "r²SCAN+U relaxation, 3 runs (spin-polarised): from 33 s (15 atoms, 90 k-points, 9 steps) to 2.5 min (30 atoms, 120 k-points, 7 steps) on 16 vCPUs (AMD EPYC), summing to 4.5 min.", "r²SCAN+U single point with band energies, 3 runs (30 atoms, 120 k-points, spin-polarised): from 80 s (bands at 40 k-points) to 2.4 min (bands at 120 k-points) on 16 vCPUs (AMD EPYC), summing to 5.1 min.", "Together these used 5.9 vCPU-hours."]}}